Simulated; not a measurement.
{"formula": "PdIn4", "space_group": "P4/mmm", "property": "plasma frequency and Fermi velocity", "method": {"name": "r²SCAN", "program": "The DFT code and BoltzTraP2 26.3.1", "known_error": "In our tests on 28 metals, its plasma frequencies missed the measured ones by 13% in the median and were mostly too high, most of all in the magnets Fe and FeSn, at 1.7 and 2.6 times the measured."}, "notes": ["BoltzTraP2 interpolated the bands from 396 irreducible k-points. The sums over the Fermi surface are at 300 K, without spin–orbit coupling. The plasma frequency is Drude's, unscreened. All electrons are taken to have one mean free path λ, which isn't calculated. Correlations that make electrons heavier are left out."], "structure": {"cell": {"a": 4.497, "c": 6.115}, "sites": [["Pd", "1a", 0, 0, 0], ["In", "4i", 0, 0.5, 0.2611]], "relaxed_in": "r²SCAN", "starting_structure": "a calculated one from the Alexandria database"}, "values": {"plasma_frequency_eV": 7.25, "rms_fermi_velocity_1e5_m_per_s": 10.8, "resistivity_times_mean_free_path_1e-16_ohm_m2": 10.5, "lowest_plasma_frequency_eV": 7.07, "highest_plasma_frequency_eV": 7.58, "resistivity_times_mean_free_path_along_best_axis_1e-16_ohm_m2": 9.67, "resistivity_times_mean_free_path_along_worst_axis_1e-16_ohm_m2": 11.0}, "ground_state": {"method": "r²SCAN", "program": "dft", "energy_above_hull_meV_per_atom": 51, "magnetic_order": "none"}, "notes_on_the_results": {"notes": ["The plasma frequency is 7.07 eV in the ab plane and 7.58 along c, with a root mean square of 7.25. On their own k-mesh, these sums have 0.42 states per eV and atom at the Fermi level.", "The resistivity times λ is 11.0 × 10⁻¹⁶ Ω m² in the ab plane and 9.67 along c, with a harmonic mean of 10.5.", "The remaining notes are on the crystal's structure and ground state.", "The crystal's relaxation began in space group P4/nbm with 10 atoms in the primitive cell, and ended within 0.03 Å of the higher symmetry of space group P4/mmm."]}, "run_times": {"this_property": ["r²SCAN single point with band energies, 4 runs (5 atoms, 360 k-points): from 12 s (bands at 72 k-points) to 21 s (bands at 320 k-points) on 4 vCPUs (AMD EPYC), summing to 66 s.", "r²SCAN single point with band energies (5 atoms, 360 k-points, bands at 396 k-points): 6 s on 16 vCPUs (AMD EPYC).", "BoltzTraP2, band interpolation and Boltzmann transport, 3 runs (5 atoms, 7 bands): from 9 s (72 irreducible k-points) to 12 s (396 irreducible k-points) on 4 vCPUs (AMD EPYC), summing to 33 s.", "Together these used 8.2 vCPU-minutes."]}}